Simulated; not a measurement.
{"material": "amorphous Si₆₃N₁₉H₁₀O₈ at 2.493 g/cm³", "family": "covalent amorphous films", "design": {"base": "Si", "second": "O", "second_percent": 8, "third": "H", "third_percent": 10, "fourth": "N", "fourth_percent": 19, "packing": 100}, "nominal_atomic_percent": {"H": 10.0, "N": 19.0, "O": 8.0, "Si": 63.0}, "method": "One cell of this glass, which learned potentials quenched from the melt and DFT then relaxed. One cell's values scatter about the glass's. Springs hindered gas molecules from forming while it was hot, and O from bonding to C or H. The density is an input. So fast a quench leaves far more dangling bonds than a real film has, and the composition may really crystallise or unmix. VASP then calculated the cells in r²SCAN+rVV10 at one k-point, without spin. A cell counts as relaxed if no force is over 0.15 eV/Å. A learned potential proposes how the ions follow a strain or a field, and directions in which it slides are pinned. That can leave one cell's modulus a fifth too high. The moduli are Voigt's averages, an upper bound. Neighbours are counted within 0.4 Å of the sum of their covalent radii but not across four-membered rings, and their means are over the atoms other than hydrogen. The mean bond length averages each kind of bond's median, and leaves out bonds to hydrogen. The formation energy is from the elements' crystals and molecules, whose runs had their own cutoff and k-meshes, with no correction. The electrons' responses are plain r²SCAN's. The spectrum is of independent electrons on a finer mesh, with the empty bands raised by HSE06's shift. The index is at 633 nm, from ε∞ in a finite field, with that spectrum's dispersion. A defect's absorption can pull a cell's index below √ε∞.", "check_against_measurements": {"summary": "Against measurements on deposited films, at their measured densities, this method's mean error, and its root-mean-square error in a change, were: Young's modulus 15% high and 31% (9 cases, and 4 with no value); index 31% high and 76% (10 cases, and 7 with no value); dielectric constant κ 4% low and 23% (13 cases, and 1 with no value). Over amorphous materials of all sorts, they were 1% high and 2% for 50 bond lengths, and 1% high and 13% for 53 coordination numbers. The index did no better than predicting no change. No formation energy or thermal conductivity was compared.", "properties": {"Young's modulus": {"bar": "missed, with an error in a change of 31%, against a bar of 22% and 143% for predicting no change", "least_change_taken_as_resolved": "37%"}, "dielectric constant κ": {"bar": "missed, with an error in a change of 23%, against a bar of 15% and 40% for predicting no change", "least_change_taken_as_resolved": "27%"}, "mean bond length": {"bar": "missed, with an error in a change of 2.7% among films, against a bar of 2% and 22% for predicting no change", "least_change_taken_as_resolved": "4%"}, "mean coordination number": {"bar": "missed, with an error in a change of 13% (15% among films), against a bar of 10% and 69% for predicting no change", "least_change_taken_as_resolved": "17%"}}, "failed": {"refractive index": "an error in a change of 76%, against a bar of 3.5% and 18% for predicting no change"}}, "atoms_in_the_cell": {"H": 11, "N": 21, "O": 9, "Si": 70}, "density_g_per_cm3": 2.493, "youngs_modulus_gpa": 128.614, "mean_coordination": 3.6, "mean_bond_length_angstrom": 2.057, "formation_energy_ev_per_atom": -0.531, "pressure_gpa": 2.375, "bulk_modulus_gpa": 86.378, "shear_modulus_gpa": 51.37, "hse06_gap_between_levels_at_gamma_ev": 0.714, "failures": ["It gave no response to a field. Its ε∞ was very uneven or far too large, as a level in the gap can make it, and is left out."], "structure_from_the_learned_potential": {"cubic_cell_side_angstrom": 11.717, "positions_angstrom": {"H": [[0.315, 11.155, 3.407], [5.309, 0.02, 5.646], [3.411, 9.939, 2.105], [3.033, 11.657, 1.291], [7.498, 7.984, 3.487], [4.572, 9.467, 5.84], [10.683, 1.303, 9.247], [9.126, 7.052, 8.476], [1.905, 6.139, 6.784], [11.193, 7.627, 1.603], [7.858, 11.249, 6.003]], "N": [[10.815, 7.384, 4.216], [4.779, 11.009, 10.468], [2.457, 10.629, 4.637], [9.424, 7.053, 11.144], [2.771, 0.375, 0.418], [11.52, 7.808, 7.608], [2.372, 0.562, 9.489], [9.168, 8.408, 6.232], [2.268, 9.79, 10.502], [2.189, 8.698, 6.594], [11.53, 8.542, 10.222], [11.394, 5.828, 9.546], [6.792, 8.234, 7.843], [0.723, 10.4, 8.253], [5.602, 5.884, 9.42], [2.122, 7.377, 9.057], [4.614, 8.471, 9.484], [3.272, 11.253, 7.15], [11.574, 9.714, 5.506], [1.251, 8.767, 3.126], [4.32, 6.874, 7.17]], "O": [[11.566, 11.138, 10.864], [10.556, 11.355, 1.69], [3.742, 0.664, 2.93], [9.814, 0.48, 4.041], [9.585, 9.662, 3.682], [9.593, 9.682, 0.066], [9.249, 0.597, 11.284], [8.039, 11.222, 2.297], [8.939, 9.182, 9.4]], "Si": [[2.097, 2.223, 9.877], [11.706, 2.641, 0.441], [2.857, 8.621, 2.522], [6.456, 8.667, 0.795], [4.556, 7.61, 3.803], [0.568, 9.205, 6.987], [8.002, 11.512, 7.468], [6.012, 2.911, 3.641], [9.819, 3.0, 1.76], [10.247, 11.16, 0.105], [5.369, 0.845, 2.62], [1.82, 0.024, 7.957], [4.17, 4.921, 9.898], [9.523, 11.088, 2.927], [7.47, 9.569, 8.78], [3.246, 7.315, 0.641], [0.511, 1.678, 6.816], [0.922, 10.079, 4.171], [5.262, 6.81, 1.726], [11.426, 4.481, 8.424], [10.145, 5.021, 6.567], [8.631, 3.949, 10.487], [0.379, 4.886, 0.684], [9.981, 1.262, 7.753], [8.163, 3.022, 4.669], [0.757, 5.198, 3.022], [4.887, 2.67, 7.091], [7.453, 8.102, 6.227], [5.405, 7.339, 8.446], [6.006, 4.498, 1.811], [2.304, 2.034, 0.475], [4.11, 0.753, 6.202], [8.023, 4.151, 6.652], [7.019, 5.95, 5.632], [9.939, 7.205, 7.261], [0.817, 1.921, 4.47], [3.214, 3.553, 8.36], [10.209, 8.811, 4.923], [3.203, 9.942, 6.044], [8.553, 1.997, 0.155], [6.573, 1.493, 8.31], [3.549, 3.731, 1.529], [10.576, 5.661, 4.372], [3.062, 8.28, 10.226], [5.802, 0.658, 10.313], [6.575, 10.467, 2.499], [10.349, 5.596, 10.938], [2.786, 0.592, 4.287], [2.606, 5.238, 0.026], [0.391, 7.315, 9.163], [4.35, 3.84, 5.083], [5.197, 3.508, 11.485], [0.645, 10.021, 9.961], [0.201, 7.444, 2.888], [8.418, 2.871, 8.474], [6.503, 8.862, 4.208], [8.328, 4.949, 1.635], [4.736, 6.108, 5.605], [7.921, 6.858, 0.302], [5.688, 9.536, 10.361], [3.087, 11.275, 10.674], [6.299, 1.608, 0.548], [1.41, 3.911, 6.955], [6.677, 5.32, 10.702], [2.655, 7.252, 7.386], [10.184, 2.086, 3.871], [1.993, 3.94, 4.62], [11.535, 2.623, 9.842], [9.858, 8.59, 10.611], [8.358, 5.213, 3.89]]}}, "structure_relaxed_by_dft": {"cubic_cell_side_angstrom": 11.717, "positions_angstrom": {"H": [[0.302, 11.188, 3.42], [5.243, 0.044, 5.579], [3.44, 9.936, 2.08], [2.971, 11.621, 1.328], [7.503, 8.032, 3.481], [4.586, 9.478, 5.851], [10.678, 1.24, 9.28], [9.097, 6.984, 8.438], [1.903, 6.146, 6.738], [11.221, 7.567, 1.583], [7.861, 11.156, 5.953]], "N": [[10.861, 7.36, 4.222], [4.762, 11.007, 10.426], [2.456, 10.649, 4.637], [9.44, 7.055, 11.132], [2.771, 0.37, 0.45], [11.527, 7.78, 7.604], [2.316, 0.524, 9.526], [9.185, 8.357, 6.217], [2.264, 9.76, 10.526], [2.198, 8.701, 6.599], [11.54, 8.526, 10.216], [11.38, 5.812, 9.531], [6.797, 8.25, 7.84], [0.72, 10.375, 8.256], [5.596, 5.891, 9.443], [2.13, 7.358, 9.056], [4.627, 8.457, 9.501], [3.247, 11.28, 7.14], [11.582, 9.692, 5.504], [1.249, 8.791, 3.104], [4.329, 6.863, 7.159]], "O": [[11.555, 11.128, 10.855], [10.57, 11.353, 1.677], [3.743, 0.683, 2.944], [9.822, 0.449, 4.051], [9.645, 9.624, 3.646], [9.588, 9.675, 0.052], [9.188, 0.561, 11.292], [8.069, 11.227, 2.302], [8.967, 9.161, 9.366]], "Si": [[2.167, 2.209, 9.89], [11.7, 2.57, 0.452], [2.867, 8.633, 2.527], [6.484, 8.704, 0.794], [4.58, 7.67, 3.828], [0.567, 9.187, 6.991], [8.003, 11.503, 7.406], [5.994, 2.986, 3.572], [9.792, 2.945, 1.751], [10.238, 11.156, 0.098], [5.34, 0.915, 2.528], [1.797, 0.017, 7.977], [4.167, 4.921, 9.932], [9.551, 11.063, 2.92], [7.499, 9.589, 8.767], [3.228, 7.287, 0.652], [0.483, 1.672, 6.881], [0.917, 10.096, 4.171], [5.26, 6.875, 1.75], [11.454, 4.448, 8.428], [10.194, 4.952, 6.545], [8.612, 3.932, 10.547], [0.332, 4.827, 0.668], [9.946, 1.276, 7.801], [8.136, 3.006, 4.683], [0.819, 5.196, 2.996], [4.952, 2.69, 7.047], [7.455, 8.116, 6.218], [5.412, 7.336, 8.444], [6.11, 4.634, 1.846], [2.344, 2.049, 0.502], [4.078, 0.793, 6.191], [8.033, 4.176, 6.66], [7.028, 5.959, 5.6], [9.956, 7.149, 7.25], [0.797, 1.94, 4.538], [3.313, 3.505, 8.383], [10.228, 8.781, 4.919], [3.209, 9.947, 6.047], [8.469, 1.944, 0.177], [6.593, 1.461, 8.249], [3.482, 3.765, 1.67], [10.622, 5.639, 4.379], [3.072, 8.253, 10.242], [5.448, 0.867, 10.13], [6.58, 10.533, 2.51], [10.344, 5.584, 10.928], [2.768, 0.615, 4.285], [2.562, 5.209, 0.06], [0.397, 7.297, 9.16], [4.314, 3.855, 5.045], [5.193, 3.645, 11.625], [0.653, 10.007, 9.965], [0.235, 7.434, 2.878], [8.377, 2.899, 8.5], [6.521, 8.92, 4.22], [8.412, 4.985, 1.642], [4.742, 6.114, 5.577], [7.964, 6.903, 0.333], [5.699, 9.566, 10.333], [3.078, 11.249, 10.703], [6.179, 1.646, 0.402], [1.477, 3.907, 7.028], [6.673, 5.363, 10.743], [2.658, 7.244, 7.379], [10.165, 2.062, 3.901], [1.961, 3.961, 4.682], [11.597, 2.587, 9.833], [9.872, 8.587, 10.596], [8.408, 5.184, 3.906]]}}, "run_times": ["melt and quenches on learned NEPs in LAMMPS, and an anneal on PET-MAD-S 1.6, 6 runs (109 to 111 atoms): 4,885 to 5,102 s each on 4 vCPUs (AMD EPYC).", "r²SCAN+rVV10 relaxation in VASP, 6 runs (109 to 111 atoms): 601 to 2,255 s each on 16 vCPUs (AMD EPYC).", "r²SCAN response to a field in VASP, 4 runs (109 to 111 atoms): 1,750 to 3,831 s each on 16 vCPUs (AMD EPYC).", "a step, with no result: 6,689 s on 16 vCPUs (AMD EPYC).", "r²SCAN+rVV10 force constants in VASP, 4 runs (109 to 111 atoms): 653 to 1,006 s each on 16 vCPUs (AMD EPYC).", "r²SCAN+rVV10 elastic constants in VASP, 6 runs (109 to 111 atoms): 1,196 to 1,731 s each on 16 vCPUs (AMD EPYC).", "HSE06 levels in VASP, 4 runs (109 to 111 atoms): 114 to 180 s each on 16 vCPUs (AMD EPYC, Intel Xeon).", "r²SCAN optical spectrum in VASP, 4 runs (109 to 111 atoms): 490 to 871 s each on 16 vCPUs (AMD EPYC)."]}